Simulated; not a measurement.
{"formula": "Y3CuGe3", "space_group": "C2/m", "property": "relaxed structure and formation energy", "method": {"name": "r²SCAN", "program": "dft", "known_error": "On alloys and other crystals with few anions or none in our tests, it missed measured formation enthalpies by 0.05 eV per atom and volumes by 1.5% on average. Its competing phases and elements may have used any of our builds. Put on one zero, their energies agreed within 0.13 meV per atom in nine of ten, but about one magnetic run in fifty ended in another state."}, "notes": ["A learned potential took the relaxation's first steps, and DFT finished it. No distortion of lower symmetry was looked for, except any that an order of spins or orbitals brings, so the crystal may be unstable against one.", "The hull is built from a list of measured and predicted phases of these elements, in the same method. Most of those were relaxed by a learned potential and then loosely by DFT, which in a few left the potential's cell as it was.", "In our tests the cohesive energies of 22 transition metals missed by 0.4 eV per atom on average, and a compound carries its elements' errors in proportion.", "The states at the Fermi level are averaged over about 0.1 eV.", "A label such as Y1 counts that element's sites, in the structure's order.", "The formation energy is relative to hcp Y (ferromagnetic in r²SCAN, unlike the real metal; the moments lower that metal by about 40 meV per Y atom), fcc Cu and diamond Ge.", "Our list of phases has no other structure of this formula, so none was compared."], "values": {"formation_energy_eV_per_atom": -0.855, "energy_above_hull_meV_per_atom": 32, "cohesive_energy_eV_per_atom": 4.84, "band_gap_eV": 0.0, "states_at_fermi_level_per_eV_per_atom": 0.34, "unenhanced_sommerfeld_coefficient_mJ_per_K2_per_mol_of_atoms": 0.79, "density_g_per_cm3": 6.21, "volume_Å3_per_atom": 20.94, "magnetic_order": "none", "dimensions_of_bonding": 3, "is_polar": false, "nearest_neighbours_Å": {"Cu–Ge": 2.47, "Ge–Ge": 2.67, "Y–Ge": 2.93}, "neighbours": {"Y1": "7 Ge at 2.96 to 3.28 Å, 4 Cu (2 at 3.02, 1 at 3.16 and 1 at 3.17 Å) and 4 Y (1 at 3.58, 1 at 3.62 and 2 at 3.74 Å)", "Y2": "7 Ge at 2.93 to 3.19 Å and 6 Y at 3.50 to 3.81 Å", "Y3": "6 Ge at 2.93 to 3.10 Å, 2 Cu at 3.19 Å and 6 Y at 3.51 to 3.74 Å", "Cu": "4 Ge (2 at 2.47, 1 at 2.53 and 1 at 2.66 Å) and 6 Y at 3.02 to 3.19 Å", "Ge1": "3 Cu (2 at 2.47 and 1 at 2.66 Å), 1 Ge at 2.75 Å and 6 Y at 2.97 to 3.28 Å", "Ge2": "2 Ge at 2.67 and 2.75 Å and 7 Y (3 at 2.93, 2 at 2.96 and 2 at 3.19 Å)", "Ge3": "1 Cu at 2.53 Å, 1 Ge at 2.67 Å and 7 Y at 2.96 to 3.10 Å"}, "shortest_distances_of_other_pairs_Å": {"Cu–Cu": 3.52}, "lowest_mixture_of_other_formulas": [{"formula": "YGe", "space_group": "Cmcm", "share_of_atoms": 0.571, "formation_energy_eV_per_atom": -0.977, "structure_is_from": "the Materials Project"}, {"formula": "YCuGe", "space_group": "P6_3/mmc", "share_of_atoms": 0.429, "formation_energy_eV_per_atom": -0.766, "structure_is_by_analogy": true}], "energy_above_that_mixture_meV_per_atom": 32}, "structure": {"cell": {"a": 10.613, "b": 4.249, "c": 13.874, "beta": 110.41}, "sites": [["Y", "4i", 0.0334, 0, 0.3821], ["Y", "4i", 0.1, 0, 0.9227], ["Y", "4i", 0.2444, 0, 0.226], ["Cu", "4i", 0.2582, 0, 0.6031], ["Ge", "4i", 0.3626, 0, 0.4542], ["Ge", "4i", 0.3759, 0, 0.9233], ["Ge", "4i", 0.4642, 0, 0.7655]], "relaxed_in": "r²SCAN", "before_relaxation": {"source": "a calculated one from the Alexandria database", "space_group": "C2/m", "cell": {"a": 10.659, "b": 4.271, "c": 13.922, "beta": 110.34}, "sites": [["Y", "4i", 0.032, 0, 0.3815], ["Y", "4i", 0.1008, 0, 0.9225], ["Y", "4i", 0.2434, 0, 0.226], ["Cu", "4i", 0.2588, 0, 0.6041], ["Ge", "4i", 0.3623, 0, 0.4542], ["Ge", "4i", 0.3771, 0, 0.9238], ["Ge", "4i", 0.4665, 0, 0.7663]]}}, "notes_on_the_results": {"notes": ["The relaxed crystal is itself among the listed phases, one from Alexandria.", "No lower state came from starting with parallel or opposed spins."]}, "run_times": {"relaxation_and_ground_state": ["The learned potential PET-MAD, first guess at the structure, which DFT may not use (14 atoms): 20 s on 4 vCPUs (AMD EPYC).", "r²SCAN single point, 2 runs (14 atoms): 21 s (120 k-points, light settings) and 32 s (36 k-points, spin-polarised) on 4 vCPUs (AMD EPYC).", "r²SCAN single point, 9 runs: from 13 s (14 atoms, 120 k-points, spin-polarised, light settings) to 55 s (28 atoms, 60 k-points, spin-polarised, light settings) on 16 vCPUs (AMD EPYC), summing to 3.6 min.", "r²SCAN relaxation (14 atoms, 144 k-points, 7 steps): 20 s on 16 vCPUs (AMD EPYC).", "r²SCAN single point with band energies (14 atoms, 144 k-points, bands at 236 k-points): 29 s on 16 vCPUs (AMD EPYC).", "Together these used 76 vCPU-minutes."]}}